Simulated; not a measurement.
{"material": "amorphous Dy₀.₇Hf₀.₃O₁.₆₅ on monolayer MoS₂", "family": "amorphous insulators on monolayer channels", "design": {"channel": "MoS2", "host": "Dy", "guest": "Hf", "share": 0.3, "nitrogen": 0}, "what": "one periodic stack of amorphous Dy₀.₇Hf₀.₃O₁.₆₅ and monolayer MoS₂, with two interfaces", "formula": "Dy28Hf12Mo12H8O70S24", "method": "A stack is periodic, with one perfect trigonal prismatic sheet of 12 formula units between the two faces of a film of the insulator. The film was melted and quenched alone by the learned potential PET-MAD, with every mass set to 25 u, and four hydrogens on each face, which extra anions balance (two H₂O in an oxide). Restraints kept it within 21 Å, the anions apart, and each hydrogen on an anion near its face. That potential, with D3's dispersion, laid the sheet on the film and set the stack's height. Then r²SCAN+rVV10 relaxed its atoms for up to about eight steps at Γ, and r²SCAN at one other k-point lined up the sheet and the film's middle by the potentials at their atoms. The insulator's edges are medians over 6 cells of the glass alone, which PET-MAD quenched and r²SCAN relaxed. They are from PBE0 with 1/ε∞ of exact exchange, in one snapshot of PET-MAD's zero-point and 300 K vibrations. The sheet is cut from the 2H crystal, as r²SCAN+rVV10 relaxes that. Its edges are the free sheet's in HSE06, each moved as spin–orbit coupling moves r²SCAN's. The code is our DFT code, but for the crystal, the spin–orbit shifts and the glass's ε∞, which are VASP's.", "check_against_measurements": {"summary": "This method failed its check, against 20 barriers for holes by photoemission on MoS₂ and WS₂ of one or more layers. A change of insulator was 1.31 eV off (root mean square), where 0.5 was allowed and predicting no change gives 1.28. The values were 1.0 eV off, and the worst, one each of TiO₂ and ZnO, 2.5 eV. Three changes of channel on silica were 0.95 eV off, against 0.57. Six conduction edges by internal photoemission were from 0.4 eV too low to 1.4 eV too high. These figures are from before hydrogen was tethered to the anions in the melt. The channel's gap, which the barrier for electrons subtracts, is unchecked, as are the density, the permittivity and the bonds.", "properties": {}}, "known_limit": "Where our DFT code holds a lanthanide's 4f shell in the core, it uses pslibrary's PAW files with an added f projector. That projector was set by agreement with VASP, so a repeat in VASP isn't wholly independent.", "caveats": ["The barriers rest on the dipoles of the film's faces, which the potential and the assumed amount of hydrogen set, and the standard errors leave that out. The potential feels no long-range field, and nothing keeps a film unpolarised. So a stack's barriers are for the film's middle, between faces whose own can differ by 2 eV. An insulator that is grown on a sheet may meet it quite differently, and its screening of the sheet's gap isn't included.", "A stack has a gap if r²SCAN gives it over 0.3 eV at its one k-point. The others are averaged in, and the mean is unsound if they are the majority.", "The learned potential treated Dy as Y. DFT has Dy with its 4f shell in the core, so the edges leave out any 4f levels.", "By our own rule, a cell is partly crystallised if its cations' strongest Bragg peak is over half a perfect crystal's. Glassy ones have 0.15 to 0.4 of it, and some lie between.", "The hybrid's gaps of these glasses can miss those of real films by about 2 eV either way. Silica's is 9.9 eV against a measured 8.9 (Afanas'ev and Stesmans, 2000).", "The quick quench leaves defects in some films, such as molecules of water, or silicon with under four anions."], "this_stack": {"electron_barrier_ev": 2.866, "hole_barrier_ev": 0.916, "r2scan_gap_at_one_k_point_ev": 1.617}, "mean_of_all_stacks": {"electron_barrier_ev": 3.273, "hole_barrier_ev": 0.509, "percent_with_a_gap": 100.0}, "partly_crystallised": false, "strongest_bragg_peak_of_the_cations": 0.421, "closest_pair_across_without_hydrogen": {"atoms": "S–O", "angstrom": 2.8}, "hydrogens_on_no_anion": 0, "oxygens_with_two_or_more_hydrogens": 0, "quench_ps": 15.0, "structure_from_learned_potential": {"lattice_angstrom": [[11.0, 0.0, 0.0], [-5.5, 9.526, 0.0], [0.0, 0.0, 22.571]], "sites_fractional": [["Mo", 0.1494, 0.6597, 0.0644], ["S", 0.8172, 0.3267, 0.9963], ["S", 0.8144, 0.3261, 0.1339], ["Mo", 0.3154, 0.9926, 0.0643], ["S", 0.9827, 0.6593, 0.9961], ["S", 0.983, 0.6602, 0.1337], ["Mo", 0.151, 0.1589, 0.065], ["S", 0.8158, 0.8271, 0.9953], ["S", 0.8114, 0.8239, 0.1325], ["Mo", 0.3153, 0.4908, 0.0637], ["S", 0.9825, 0.16, 0.9978], ["S", 0.9837, 0.1575, 0.1331], ["Mo", 0.4805, 0.8239, 0.0631], ["S", 0.1481, 0.4918, 0.9959], ["S", 0.1521, 0.4956, 0.1338], ["Mo", 0.4815, 0.3257, 0.0646], ["S", 0.1485, 0.9927, 0.9954], ["S", 0.1498, 0.9919, 0.1339], ["Mo", 0.6477, 0.6572, 0.0628], ["S", 0.3148, 0.3244, 0.9953], ["S", 0.3161, 0.3266, 0.1342], ["Mo", 0.8141, 0.9915, 0.0648], ["S", 0.4808, 0.657, 0.9938], ["S", 0.4818, 0.6572, 0.131], ["Mo", 0.6483, 0.1597, 0.0646], ["S", 0.3143, 0.8255, 0.9947], ["S", 0.3166, 0.8264, 0.1328], ["Mo", 0.8156, 0.4928, 0.065], ["S", 0.4827, 0.1596, 0.996], ["S", 0.4817, 0.1598, 0.1328], ["Mo", 0.9819, 0.8258, 0.0645], ["S", 0.6483, 0.4899, 0.9958], ["S", 0.6482, 0.4932, 0.1334], ["Mo", 0.9832, 0.3269, 0.0659], ["S", 0.6494, 0.9932, 0.9953], ["S", 0.6446, 0.9902, 0.1321], ["O", 0.1619, 0.4606, 0.5941], ["O", 0.326, 0.4881, 0.6931], ["Dy", 0.475, 0.2679, 0.4845], ["Hf", 0.8975, 0.9169, 0.709], ["Dy", 0.5923, 0.9865, 0.2725], ["O", 0.564, 0.6326, 0.7784], ["O", 0.0084, 0.3501, 0.7526], ["Hf", 0.9117, 0.75, 0.8141], ["Dy", 0.6472, 0.6947, 0.272], ["O", 0.9023, 0.7244, 0.5542], ["Hf", 0.4849, 0.4461, 0.7408], ["O", 0.6525, 0.4046, 0.7528], ["O", 0.8276, 0.07, 0.7129], ["Hf", 0.2146, 0.4833, 0.7639], ["Hf", 0.8551, 0.4274, 0.7563], ["Dy", 0.6482, 0.3644, 0.3494], ["O", 0.4257, 0.9095, 0.4777], ["O", 0.2647, 0.0451, 0.5033], ["O", 0.3684, 0.2092, 0.7353], ["O", 0.0307, 0.3484, 0.4655], ["Dy", 0.2019, 0.786, 0.7672], ["O", 0.971, 0.1413, 0.375], ["O", 0.4624, 0.6264, 0.5733], ["Dy", 0.3295, 0.3883, 0.5932], ["Dy", 0.7841, 0.8942, 0.4203], ["Hf", 0.5184, 0.7837, 0.7934], ["Dy", 0.2814, 0.5984, 0.2709], ["O", 0.3106, 0.6223, 0.4811], ["O", 0.4629, 0.2777, 0.2789], ["O", 0.1733, 0.102, 0.2824], ["Hf", 0.6539, 0.994, 0.6564], ["O", 0.983, 0.0042, 0.4812], ["O", 0.9094, 0.7353, 0.7201], ["Dy", 0.8084, 0.5375, 0.475], ["O", 0.3772, 0.2007, 0.6102], ["O", 0.1555, 0.8592, 0.3784], ["O", 0.4334, 0.5239, 0.3069], ["O", 0.7544, 0.2498, 0.8033], ["O", 0.1681, 0.6191, 0.7055], ["O", 0.4468, 0.1553, 0.395], ["O", 0.5457, 0.4743, 0.6551], ["O", 0.2135, 0.5553, 0.3626], ["Dy", 0.3143, 0.0252, 0.3178], ["Dy", 0.9096, 0.98, 0.5703], ["Dy", 0.946, 0.6876, 0.3322], ["Dy", 0.5361, 0.167, 0.7744], ["O", 0.3033, 0.3772, 0.7973], ["O", 0.3081, 0.6617, 0.8111], ["O", 0.0403, 0.1686, 0.8608], ["O", 0.5803, 0.1734, 0.554], ["Dy", 0.3733, 0.9851, 0.5664], ["O", 0.5855, 0.461, 0.4233], ["O", 0.2766, 0.2988, 0.3796], ["O", 0.7489, 0.8533, 0.6436], ["Dy", 0.0735, 0.8608, 0.4697], ["O", 0.825, 0.1268, 0.5962], ["O", 0.1973, 0.7288, 0.5781], ["Dy", 0.2759, 0.7511, 0.409], ["Dy", 0.9534, 0.0554, 0.2866], ["Dy", 0.0259, 0.7207, 0.6327], ["O", 0.0715, 0.657, 0.4649], ["O", 0.9159, 0.8332, 0.261], ["O", 0.1357, 0.3524, 0.2759], ["O", 0.6918, 0.1722, 0.3407], ["O", 0.4433, 0.0412, 0.2445], ["O", 0.8854, 0.4795, 0.3688], ["Dy", 0.21, 0.1444, 0.8174], ["Dy", 0.4194, 0.5181, 0.4144], ["Hf", 0.5119, 0.7893, 0.5084], ["O", 0.6362, 0.4544, 0.5458], ["O", 0.8473, 0.8882, 0.7947], ["O", 0.4902, 0.7628, 0.2481], ["Dy", 0.791, 0.2263, 0.5141], ["O", 0.9047, 0.4469, 0.5431], ["O", 0.4134, 0.9378, 0.8027], ["O", 0.4153, 0.1811, 0.8536], ["O", 0.3277, 0.356, 0.4972], ["O", 0.0862, 0.0821, 0.7351], ["O", 0.6879, 0.288, 0.4485], ["O", 0.122, 0.1992, 0.622], ["Dy", 0.9922, 0.2995, 0.6521], ["O", 0.1116, 0.8952, 0.822], ["O", 0.7073, 0.0338, 0.4601], ["O", 0.9799, 0.6037, 0.8002], ["O", 0.7107, 0.8217, 0.523], ["O", 0.7291, 0.5641, 0.3015], ["Hf", 0.2192, 0.0925, 0.6683], ["Dy", 0.3351, 0.679, 0.6385], ["O", 0.0269, 0.9291, 0.6357], ["Hf", 0.1112, 0.5344, 0.5193], ["O", 0.5517, 0.7441, 0.4252], ["O", 0.5959, 0.1308, 0.6824], ["Dy", 0.995, 0.361, 0.3625], ["O", 0.6481, 0.9419, 0.8399], ["O", 0.7433, 0.8896, 0.322], ["Dy", 0.6239, 0.3227, 0.6274], ["O", 0.5064, 0.8865, 0.5918], ["O", 0.238, 0.9142, 0.6769], ["O", 0.7999, 0.6527, 0.8843], ["O", 0.1299, 0.6898, 0.2716], ["O", 0.8219, 0.1257, 0.2424], ["O", 0.8591, 0.42, 0.6682], ["O", 0.4444, 0.9161, 0.3529], ["O", 0.8714, 0.7413, 0.4177], ["Hf", 0.2907, 0.3107, 0.2945], ["Dy", 0.6712, 0.6516, 0.5882], ["Hf", 0.5731, 0.0713, 0.4101], ["Dy", 0.1255, 0.2115, 0.4506], ["O", 0.509, 0.8328, 0.7094], ["Dy", 0.8444, 0.107, 0.8092], ["H", 0.4682, 0.2086, 0.2516], ["H", 0.9674, 0.8373, 0.2258], ["H", 0.1212, 0.7153, 0.2315], ["H", 0.8536, 0.2108, 0.2203], ["H", 0.4098, 0.9453, 0.8452], ["H", 0.0394, 0.1814, 0.9031], ["H", 0.4441, 0.1928, 0.8945], ["H", 0.79, 0.5679, 0.9008]]}, "structure_after_r2scan": {"lattice_angstrom": [[11.0, 0.0, 0.0], [-5.5, 9.526, 0.0], [0.0, 0.0, 22.571]], "sites_fractional": [["Mo", 0.1114, 0.6379, 0.0607], ["S", 0.7774, 0.3034, 0.992], ["S", 0.778, 0.3046, 0.1306], ["Mo", 0.2779, 0.9703, 0.0607], ["S", 0.9449, 0.6374, 0.9918], ["S", 0.9447, 0.6379, 0.1302], ["Mo", 0.1121, 0.1367, 0.0592], ["S", 0.7772, 0.8049, 0.9914], ["S", 0.7747, 0.8016, 0.1303], ["Mo", 0.2771, 0.4696, 0.0591], ["S", 0.9418, 0.1358, 0.9919], ["S", 0.9485, 0.1367, 0.1284], ["Mo", 0.4439, 0.8033, 0.0609], ["S", 0.1092, 0.4701, 0.991], ["S", 0.1128, 0.4716, 0.1298], ["Mo", 0.4448, 0.304, 0.0596], ["S", 0.1108, 0.969, 0.9906], ["S", 0.1113, 0.9708, 0.1294], ["Mo", 0.6101, 0.6366, 0.0597], ["S", 0.2783, 0.3034, 0.9898], ["S", 0.2782, 0.3038, 0.1289], ["Mo", 0.7764, 0.9697, 0.0614], ["S", 0.4441, 0.6378, 0.9903], ["S", 0.4416, 0.6337, 0.1285], ["Mo", 0.6108, 0.1371, 0.0618], ["S", 0.2781, 0.8038, 0.9913], ["S", 0.2784, 0.8046, 0.1304], ["Mo", 0.7782, 0.4712, 0.0609], ["S", 0.4456, 0.1362, 0.9921], ["S", 0.4431, 0.1381, 0.1299], ["Mo", 0.9435, 0.8035, 0.0605], ["S", 0.6124, 0.4708, 0.991], ["S", 0.6102, 0.4704, 0.1297], ["Mo", 0.9444, 0.3038, 0.0611], ["S", 0.6108, 0.9707, 0.9921], ["S", 0.6092, 0.9694, 0.1307], ["O", 0.1757, 0.4674, 0.5959], ["O", 0.3409, 0.4959, 0.694], ["Dy", 0.4872, 0.2734, 0.4855], ["Hf", 0.9112, 0.9242, 0.7106], ["Dy", 0.5987, 0.9881, 0.2735], ["O", 0.5784, 0.6373, 0.7824], ["O", 0.0197, 0.355, 0.7536], ["Hf", 0.9241, 0.7551, 0.8152], ["Dy", 0.6586, 0.701, 0.2777], ["O", 0.9162, 0.7322, 0.5557], ["Hf", 0.4957, 0.4522, 0.7419], ["O", 0.6645, 0.4114, 0.7547], ["O", 0.8393, 0.0752, 0.7149], ["Hf", 0.2261, 0.4899, 0.7638], ["Hf", 0.8659, 0.4329, 0.7581], ["Dy", 0.6598, 0.3697, 0.3505], ["O", 0.4397, 0.917, 0.4787], ["O", 0.2772, 0.0519, 0.5038], ["O", 0.381, 0.2182, 0.7359], ["O", 0.0425, 0.3555, 0.4672], ["Dy", 0.2151, 0.7916, 0.7687], ["O", 0.9828, 0.1509, 0.3768], ["O", 0.4755, 0.6324, 0.5747], ["Dy", 0.3428, 0.3944, 0.5946], ["Dy", 0.7964, 0.9002, 0.4232], ["Hf", 0.5306, 0.7883, 0.7946], ["Dy", 0.2929, 0.6017, 0.2744], ["O", 0.3221, 0.6292, 0.483], ["O", 0.4731, 0.2835, 0.2794], ["O", 0.1822, 0.1072, 0.2848], ["Hf", 0.6664, 0.9983, 0.6578], ["O", 0.9944, 0.0093, 0.4827], ["O", 0.9206, 0.7414, 0.723], ["Dy", 0.8205, 0.5422, 0.4753], ["O", 0.3898, 0.2052, 0.6108], ["O", 0.1669, 0.8665, 0.3809], ["O", 0.4446, 0.5299, 0.3107], ["O", 0.7645, 0.2528, 0.8038], ["O", 0.1797, 0.6242, 0.7063], ["O", 0.4595, 0.1617, 0.3954], ["O", 0.5585, 0.4801, 0.656], ["O", 0.2247, 0.5599, 0.3655], ["Dy", 0.324, 0.0305, 0.321], ["Dy", 0.9228, 0.9864, 0.5724], ["Dy", 0.9578, 0.6942, 0.3342], ["Dy", 0.548, 0.1725, 0.7735], ["O", 0.3132, 0.3831, 0.7985], ["O", 0.3204, 0.6666, 0.812], ["O", 0.0563, 0.1802, 0.8648], ["O", 0.5921, 0.1806, 0.5538], ["Dy", 0.3861, 0.9927, 0.5676], ["O", 0.5969, 0.4658, 0.4236], ["O", 0.2856, 0.3029, 0.3818], ["O", 0.7613, 0.8585, 0.6455], ["Dy", 0.0836, 0.8655, 0.4725], ["O", 0.8369, 0.1321, 0.5978], ["O", 0.2091, 0.7351, 0.5797], ["Dy", 0.2868, 0.7581, 0.4115], ["Dy", 0.9619, 0.0628, 0.2896], ["Dy", 0.0379, 0.7258, 0.6349], ["O", 0.0829, 0.6625, 0.4662], ["O", 0.9227, 0.8406, 0.2627], ["O", 0.1511, 0.3608, 0.2751], ["O", 0.703, 0.1779, 0.34], ["O", 0.4479, 0.0416, 0.2445], ["O", 0.8962, 0.488, 0.3723], ["Dy", 0.2205, 0.1498, 0.8181], ["Dy", 0.4293, 0.5225, 0.4177], ["Hf", 0.5238, 0.7947, 0.5101], ["O", 0.6483, 0.4601, 0.546], ["O", 0.8683, 0.9013, 0.7972], ["O", 0.5031, 0.7647, 0.2468], ["Dy", 0.8014, 0.2316, 0.5161], ["O", 0.9167, 0.4525, 0.5451], ["O", 0.4276, 0.9441, 0.8033], ["O", 0.4268, 0.1875, 0.8529], ["O", 0.341, 0.3637, 0.4985], ["O", 0.1002, 0.091, 0.7358], ["O", 0.7005, 0.2934, 0.4487], ["O", 0.1334, 0.2044, 0.6226], ["Dy", 0.0034, 0.3066, 0.653], ["O", 0.1237, 0.8996, 0.8241], ["O", 0.7211, 0.0422, 0.4606], ["O", 0.9942, 0.6098, 0.801], ["O", 0.7234, 0.8294, 0.5247], ["O", 0.7423, 0.5676, 0.3009], ["Hf", 0.2319, 0.0989, 0.6693], ["Dy", 0.3481, 0.6855, 0.6394], ["O", 0.0395, 0.9342, 0.6376], ["Hf", 0.1231, 0.5425, 0.522], ["O", 0.5649, 0.7489, 0.4272], ["O", 0.6072, 0.1354, 0.6821], ["Dy", 0.007, 0.3701, 0.3679], ["O", 0.6614, 0.946, 0.8409], ["O", 0.7529, 0.8971, 0.3253], ["Dy", 0.6368, 0.3299, 0.6278], ["O", 0.5188, 0.893, 0.5929], ["O", 0.2491, 0.9195, 0.6801], ["O", 0.803, 0.6488, 0.8835], ["O", 0.1458, 0.6978, 0.275], ["O", 0.8252, 0.1205, 0.2394], ["O", 0.8701, 0.4265, 0.67], ["O", 0.4548, 0.9211, 0.3537], ["O", 0.8828, 0.7466, 0.4186], ["Hf", 0.3021, 0.3156, 0.2971], ["Dy", 0.6847, 0.6575, 0.5893], ["Hf", 0.5869, 0.078, 0.4105], ["Dy", 0.1368, 0.2179, 0.4537], ["O", 0.5208, 0.8361, 0.7104], ["Dy", 0.8588, 0.1142, 0.8108], ["H", 0.4773, 0.2135, 0.2527], ["H", 0.9725, 0.8424, 0.2272], ["H", 0.1645, 0.7544, 0.2397], ["H", 0.8576, 0.2121, 0.223], ["H", 0.4274, 0.9564, 0.8458], ["H", 0.0942, 0.2617, 0.8899], ["H", 0.4532, 0.1915, 0.8938], ["H", 0.7056, 0.5772, 0.8812]]}, "definitions": "The barrier for holes is the channel's valence edge less the insulator's, and that for electrons is the insulator's conduction edge less the channel's. By our own rule, the glass's valence edge passes over one filled level for every 20 anions, which in oxides usually puts it 0.2 to 0.7 eV under the highest, and with nitrogen can put it further. Its conduction edge passes over up to as many empty levels that are spread over fewer than ten atoms.", "run_times": ["r²SCAN and HSE06 on the channel in our DFT code, 2 runs (3 to 12 atoms): 8 to 30 s each on 16 vCPUs (AMD EPYC, Intel Xeon).", "melt, quench and vibrations of the glass with PET-MAD, 6 runs (98 atoms): 1,525 to 2,389 s each on 4 vCPUs (AMD EPYC).", "r²SCAN relaxation of the glass in our DFT code, 6 runs (98 atoms): 122 to 829 s each on 16 vCPUs (AMD EPYC).", "levels of the glass in our DFT code, once with HSE06 and twice with dielectric-dependent PBE0, 6 runs (98 atoms): 315 to 816 s each on 16 vCPUs (AMD EPYC, Intel Xeon).", "melt and quench of the film with PET-MAD, 16 runs (118 atoms): 1,806 to 2,232 s each on 4 vCPUs (AMD EPYC).", "relaxation of the sheet on the film with PET-MAD and D3, 16 runs (154 atoms): 450 to 944 s each on 4 vCPUs (AMD EPYC).", "r²SCAN+rVV10 relaxation of the stack in our DFT code, 16 runs (154 atoms): 80 to 267 s each on 16 vCPUs (AMD EPYC, Intel Xeon)."]}